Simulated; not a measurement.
{"series": "Core levels after adsorption of TiCl4 on hydroxylated crystalline oxides", "what_changes": "the oxide", "about": "These values are gathered from the members' own records, and the series may have further members that aren't given here. A pair of members is compared in the methods that have both. The methods disagree on it if two put it in opposite orders, each by more than any stated margin, and it's otherwise too close to tell if one is within that margin. Signs are counted likewise. A percentage is null where the mean size is within the margin. Agreement between methods doesn't show that they're right.", "quantities": [{"quantity": "Ti 2p3/2 binding energy from the clean face's vacuum level, in eV", "methods_and_checks": ["Plane-wave PAW DFT in VASP 6.6.1, as the difference of total energies with and without a core hole, corrected on a surface for the hole's periodic images. Each functional takes the same structure, which r²SCAN+rVV10 in our DFT code relaxed, mostly from a learned potential's proposal. Each element's binding energies are tied to one measured line, so the functionals' agreement on their size shows little, and it's their changes between members that test them. The runs have a frozen core, and on our test molecules r²SCAN's 2p shifts of Al, Si, P and S were on average 6 to 7% larger than all-electron PySCF's, by up to 0.6 eV, and some metals' were off by as large a share or more. A small shift whose initial- and final-state parts nearly cancel can be off by a larger one. A member with unlike atoms of an element gives the sort that its note names. Unless the quantity names an element, that atom can be of another element from one member to the next, as the one that binds comes first. Outside metals each face has its own zero, its vacuum level, so a change of binding energy between faces includes that of their potentials, and spectra wouldn't show it as it stands. Members can differ in their site and coverage, and their own records have the known errors."], "members": [{"member": "hydroxylated MgO(111), with 13.1 bridging OH per nm²", "note": "2p3/2 of Ti in TiCl4, bonded to 4 Cl, and to O of the surface; its own record has a doubt; its sort is unchecked against measurements. Its energy was slow to settle, probably as electrons drifted into a level that the hole pulls down, so every functional's value may include some or all of that transfer. Its values, but for PBEsol's, are from a second start, which stops sooner, with less transfer of electrons, and where a transfer is real the first may be the better.", "r²SCAN": 460.41, "HSE06": 460.42, "PBEsol": 460.02}, {"member": "hydroxylated α-Al₂O₃(0001), with 15.3 bridging OH per nm²", "note": "2p3/2 of Ti in TiCl4, bonded to 4 Cl, and to 3 O of the surface; its own record has a doubt; its sort is unchecked against measurements. Its energy was slow to settle, probably as electrons drifted into a level that the hole pulls down, so every functional's value may include some or all of that transfer. Its values, but for PBEsol's, are from a second start, which stops sooner, with less transfer of electrons, and where a transfer is real the first may be the better.", "r²SCAN": 462.08, "HSE06": 462.19, "PBEsol": 461.62}, {"member": "hydroxylated anatase TiO₂(001), with 4.7 terminal OH per nm²", "note": "2p3/2 of Ti in TiCl4, bonded to 4 Cl, and to O of the surface; its own record has a doubt; its sort is unchecked against measurements. Its energy was slow to settle, probably as electrons drifted into a level that the hole pulls down, so every functional's value may include some or all of that transfer.", "HSE06": 463.77, "PBEsol": 463.15}, {"member": "hydroxylated monoclinic ZrO₂(-111), with 4.5 bridging OH per nm²", "note": "2p3/2 of Ti in TiCl4, bonded to 4 Cl, and to 2 O of the surface; its own record has a doubt; its sort is unchecked against measurements. Its energy was slow to settle, probably as electrons drifted into a level that the hole pulls down, so every functional's value may include some or all of that transfer.", "r²SCAN": 462.75, "HSE06": 462.96, "PBEsol": 462.33}, {"member": "hydroxylated monoclinic HfO₂(-111), with 2.3 terminal OH and 2.3 bridging OH per nm²", "note": "2p3/2 of Ti in TiCl4, bonded to 4 Cl, and to O of the surface; its own record has a doubt; its sort is unchecked against measurements. Its energy was slow to settle, probably as electrons drifted into a level that the hole pulls down, so every functional's value may include some or all of that transfer.", "r²SCAN": 463.06, "HSE06": 463.24, "PBEsol": 462.61}]}, {"quantity": "shift from free TiCl4's Ti bonded to 4 Cl, in eV", "methods_and_checks": ["Plane-wave PAW DFT in VASP 6.6.1, as the difference of total energies with and without a core hole, corrected on a surface for the hole's periodic images. Each functional takes the same structure, which r²SCAN+rVV10 in our DFT code relaxed, mostly from a learned potential's proposal. Each element's binding energies are tied to one measured line, so the functionals' agreement on their size shows little, and it's their changes between members that test them. The runs have a frozen core, and on our test molecules r²SCAN's 2p shifts of Al, Si, P and S were on average 6 to 7% larger than all-electron PySCF's, by up to 0.6 eV, and some metals' were off by as large a share or more. A small shift whose initial- and final-state parts nearly cancel can be off by a larger one. A member with unlike atoms of an element gives the sort that its note names. Unless the quantity names an element, that atom can be of another element from one member to the next, as the one that binds comes first. Outside metals each face has its own zero, its vacuum level, so a change of binding energy between faces includes that of their potentials, and spectra wouldn't show it as it stands. Members can differ in their site and coverage, and their own records have the known errors."], "members": [{"member": "hydroxylated MgO(111), with 13.1 bridging OH per nm²", "note": "2p3/2 of Ti in TiCl4, bonded to 4 Cl, and to O of the surface; counted from free TiCl4's Ti bonded to 4 Cl; its own record has a doubt; its sort is unchecked against measurements. Its energy was slow to settle, probably as electrons drifted into a level that the hole pulls down, so every functional's value may include some or all of that transfer. Its values, but for PBEsol's, are from a second start, which stops sooner, with less transfer of electrons, and where a transfer is real the first may be the better.", "r²SCAN": -4.54, "HSE06": -4.53, "PBEsol": -4.53}, {"member": "hydroxylated α-Al₂O₃(0001), with 15.3 bridging OH per nm²", "note": "2p3/2 of Ti in TiCl4, bonded to 4 Cl, and to 3 O of the surface; counted from free TiCl4's Ti bonded to 4 Cl; its own record has a doubt; its sort is unchecked against measurements. Its energy was slow to settle, probably as electrons drifted into a level that the hole pulls down, so every functional's value may include some or all of that transfer. Its values, but for PBEsol's, are from a second start, which stops sooner, with less transfer of electrons, and where a transfer is real the first may be the better.", "r²SCAN": -2.88, "HSE06": -2.77, "PBEsol": -2.93}, {"member": "hydroxylated anatase TiO₂(001), with 4.7 terminal OH per nm²", "note": "2p3/2 of Ti in TiCl4, bonded to 4 Cl, and to O of the surface; counted from free TiCl4's Ti bonded to 4 Cl; its own record has a doubt; its sort is unchecked against measurements. Its energy was slow to settle, probably as electrons drifted into a level that the hole pulls down, so every functional's value may include some or all of that transfer.", "r²SCAN": -1.34, "HSE06": -1.19, "PBEsol": -1.4}, {"member": "hydroxylated monoclinic ZrO₂(-111), with 4.5 bridging OH per nm²", "note": "2p3/2 of Ti in TiCl4, bonded to 4 Cl, and to 2 O of the surface; counted from free TiCl4's Ti bonded to 4 Cl; its own record has a doubt; its sort is unchecked against measurements. Its energy was slow to settle, probably as electrons drifted into a level that the hole pulls down, so every functional's value may include some or all of that transfer.", "r²SCAN": -2.21, "HSE06": -2.0, "PBEsol": -2.22}, {"member": "hydroxylated monoclinic HfO₂(-111), with 2.3 terminal OH and 2.3 bridging OH per nm²", "note": "2p3/2 of Ti in TiCl4, bonded to 4 Cl, and to O of the surface; counted from free TiCl4's Ti bonded to 4 Cl; its own record has a doubt; its sort is unchecked against measurements. Its energy was slow to settle, probably as electrons drifted into a level that the hole pulls down, so every functional's value may include some or all of that transfer.", "r²SCAN": -1.9, "HSE06": -1.72, "PBEsol": -1.94}], "agreement": {"margin": 0.1, "all methods": {"on_each_member's_sign": {"agree": 5, "disagree": 0}, "on_each_pair's_order": {"agree": 10, "disagree": 0}}, "HSE06 against r²SCAN": {"on_each_member's_sign": {"agree": 5, "disagree": 0}, "on_each_pair's_order": {"agree": 10, "disagree": 0}, "mean_difference": 0.132, "mean_absolute_difference_as_percent_of_the_mean_size": 5.1, "mean_absolute_difference_in_changes_between_members_as_percent_of_their_mean_size": 6.4}, "PBEsol against r²SCAN": {"on_each_member's_sign": {"agree": 5, "disagree": 0}, "on_each_pair's_order": {"agree": 10, "disagree": 0}, "mean_difference": -0.03, "mean_absolute_difference_as_percent_of_the_mean_size": 1.3, "mean_absolute_difference_in_changes_between_members_as_percent_of_their_mean_size": 2.4}}}, {"quantity": "Cl 2p3/2 binding energy from the clean face's vacuum level, in eV", "methods_and_checks": ["Plane-wave PAW DFT in VASP 6.6.1, as the difference of total energies with and without a core hole, corrected on a surface for the hole's periodic images. Each functional takes the same structure, which r²SCAN+rVV10 in our DFT code relaxed, mostly from a learned potential's proposal. Each element's binding energies are tied to one measured line, so the functionals' agreement on their size shows little, and it's their changes between members that test them. The runs have a frozen core, and on our test molecules r²SCAN's 2p shifts of Al, Si, P and S were on average 6 to 7% larger than all-electron PySCF's, by up to 0.6 eV, and some metals' were off by as large a share or more. A small shift whose initial- and final-state parts nearly cancel can be off by a larger one. A member with unlike atoms of an element gives the sort that its note names. Unless the quantity names an element, that atom can be of another element from one member to the next, as the one that binds comes first. Outside metals each face has its own zero, its vacuum level, so a change of binding energy between faces includes that of their potentials, and spectra wouldn't show it as it stands. Members can differ in their site and coverage, and their own records have the known errors."], "members": [{"member": "hydroxylated MgO(111), with 13.1 bridging OH per nm²", "note": "2p3/2 of Cl in TiCl4, bonded to Ti; its sort is unchecked against measurements", "r²SCAN": 201.0, "HSE06": 200.98, "PBEsol": 201.07}, {"member": "hydroxylated α-Al₂O₃(0001), with 15.3 bridging OH per nm²", "note": "2p3/2 of Cl in TiCl4, bonded to Ti; its own record has a doubt; its sort is unchecked against measurements", "r²SCAN": 201.86, "HSE06": 201.87, "PBEsol": 201.93}, {"member": "hydroxylated anatase TiO₂(001), with 4.7 terminal OH per nm²", "note": "2p3/2 of Cl in TiCl4, bonded to Ti, and to Ti of the surface; its sort is unchecked against measurements", "r²SCAN": 204.64, "HSE06": 204.76, "PBEsol": 204.58}, {"member": "hydroxylated monoclinic ZrO₂(-111), with 4.5 bridging OH per nm²", "note": "2p3/2 of Cl in TiCl4, bonded to Ti, and to Zr of the surface; its sort is unchecked against measurements", "r²SCAN": 203.34, "HSE06": 203.39, "PBEsol": 203.35}, {"member": "hydroxylated monoclinic HfO₂(-111), with 2.3 terminal OH and 2.3 bridging OH per nm²", "note": "2p3/2 of Cl in TiCl4, bonded to Ti, and to Hf of the surface; its sort is unchecked against measurements", "r²SCAN": 203.88, "HSE06": 203.93, "PBEsol": 203.88}], "agreement": {"margin": 0.1, "all methods": {"on_each_member's_sign": {"agree": 5, "disagree": 0}, "on_each_pair's_order": {"agree": 10, "disagree": 0}}, "HSE06 against r²SCAN": {"on_each_member's_sign": {"agree": 5, "disagree": 0}, "on_each_pair's_order": {"agree": 10, "disagree": 0}, "mean_difference": 0.042, "mean_absolute_difference_as_percent_of_the_mean_size": 0.0, "mean_absolute_difference_in_changes_between_members_as_percent_of_their_mean_size": 3.4}, "PBEsol against r²SCAN": {"on_each_member's_sign": {"agree": 5, "disagree": 0}, "on_each_pair's_order": {"agree": 10, "disagree": 0}, "mean_difference": 0.018, "mean_absolute_difference_as_percent_of_the_mean_size": 0.0, "mean_absolute_difference_in_changes_between_members_as_percent_of_their_mean_size": 3.5}}}, {"quantity": "shift from free TiCl4's Cl bonded to Ti, in eV", "methods_and_checks": ["Plane-wave PAW DFT in VASP 6.6.1, as the difference of total energies with and without a core hole, corrected on a surface for the hole's periodic images. Each functional takes the same structure, which r²SCAN+rVV10 in our DFT code relaxed, mostly from a learned potential's proposal. Each element's binding energies are tied to one measured line, so the functionals' agreement on their size shows little, and it's their changes between members that test them. The runs have a frozen core, and on our test molecules r²SCAN's 2p shifts of Al, Si, P and S were on average 6 to 7% larger than all-electron PySCF's, by up to 0.6 eV, and some metals' were off by as large a share or more. A small shift whose initial- and final-state parts nearly cancel can be off by a larger one. A member with unlike atoms of an element gives the sort that its note names. Unless the quantity names an element, that atom can be of another element from one member to the next, as the one that binds comes first. Outside metals each face has its own zero, its vacuum level, so a change of binding energy between faces includes that of their potentials, and spectra wouldn't show it as it stands. Members can differ in their site and coverage, and their own records have the known errors."], "members": [{"member": "hydroxylated MgO(111), with 13.1 bridging OH per nm²", "note": "2p3/2 of Cl in TiCl4, bonded to Ti; counted from free TiCl4's Cl bonded to Ti; its sort is unchecked against measurements", "r²SCAN": -5.02, "HSE06": -5.08, "PBEsol": -4.96}, {"member": "hydroxylated α-Al₂O₃(0001), with 15.3 bridging OH per nm²", "note": "2p3/2 of Cl in TiCl4, bonded to Ti; counted from free TiCl4's Cl bonded to Ti; its own record has a doubt; its sort is unchecked against measurements", "r²SCAN": -4.17, "HSE06": -4.19, "PBEsol": -4.1}, {"member": "hydroxylated anatase TiO₂(001), with 4.7 terminal OH per nm²", "note": "2p3/2 of Cl in TiCl4, bonded to Ti, and to Ti of the surface; counted from free TiCl4's Cl bonded to Ti; its sort is unchecked against measurements", "r²SCAN": -1.39, "HSE06": -1.3, "PBEsol": -1.45}, {"member": "hydroxylated monoclinic ZrO₂(-111), with 4.5 bridging OH per nm²", "note": "2p3/2 of Cl in TiCl4, bonded to Ti, and to Zr of the surface; counted from free TiCl4's Cl bonded to Ti; its sort is unchecked against measurements", "r²SCAN": -2.69, "HSE06": -2.68, "PBEsol": -2.68}, {"member": "hydroxylated monoclinic HfO₂(-111), with 2.3 terminal OH and 2.3 bridging OH per nm²", "note": "2p3/2 of Cl in TiCl4, bonded to Ti, and to Hf of the surface; counted from free TiCl4's Cl bonded to Ti; its sort is unchecked against measurements", "r²SCAN": -2.15, "HSE06": -2.14, "PBEsol": -2.15}], "agreement": {"margin": 0.1, "all methods": {"on_each_member's_sign": {"agree": 5, "disagree": 0}, "on_each_pair's_order": {"agree": 10, "disagree": 0}}, "HSE06 against r²SCAN": {"on_each_member's_sign": {"agree": 5, "disagree": 0}, "on_each_pair's_order": {"agree": 10, "disagree": 0}, "mean_difference": 0.006, "mean_absolute_difference_as_percent_of_the_mean_size": 1.2, "mean_absolute_difference_in_changes_between_members_as_percent_of_their_mean_size": 3.6}, "PBEsol against r²SCAN": {"on_each_member's_sign": {"agree": 5, "disagree": 0}, "on_each_pair's_order": {"agree": 10, "disagree": 0}, "mean_difference": 0.016, "mean_absolute_difference_as_percent_of_the_mean_size": 1.3, "mean_absolute_difference_in_changes_between_members_as_percent_of_their_mean_size": 3.4}}}, {"quantity": "shift from the substrate's own line, of a surface atom that the species has changed, in eV", "methods_and_checks": ["Plane-wave PAW DFT in VASP 6.6.1, as the difference of total energies with and without a core hole, corrected on a surface for the hole's periodic images. Each functional takes the same structure, which r²SCAN+rVV10 in our DFT code relaxed, mostly from a learned potential's proposal. Each element's binding energies are tied to one measured line, so the functionals' agreement on their size shows little, and it's their changes between members that test them. The runs have a frozen core, and on our test molecules r²SCAN's 2p shifts of Al, Si, P and S were on average 6 to 7% larger than all-electron PySCF's, by up to 0.6 eV, and some metals' were off by as large a share or more. A small shift whose initial- and final-state parts nearly cancel can be off by a larger one. A member with unlike atoms of an element gives the sort that its note names. Unless the quantity names an element, that atom can be of another element from one member to the next, as the one that binds comes first. Outside metals each face has its own zero, its vacuum level, so a change of binding energy between faces includes that of their potentials, and spectra wouldn't show it as it stands. Members can differ in their site and coverage, and their own records have the known errors."], "members": [{"member": "hydroxylated MgO(111), with 13.1 bridging OH per nm²", "note": "1s of surface O bonded to 3 Mg, and to Ti of the species; its sort is unchecked against measurements", "r²SCAN": 1.0, "HSE06": 1.04, "PBEsol": 0.95}, {"member": "hydroxylated α-Al₂O₃(0001), with 15.3 bridging OH per nm²", "note": "1s of surface O bonded to H and 2 Al, and to Ti of the species; its own record has a doubt; its sort is unchecked against measurements", "r²SCAN": 1.71, "HSE06": 1.77, "PBEsol": 1.58}, {"member": "hydroxylated anatase TiO₂(001), with 4.7 terminal OH per nm²", "note": "2p3/2 of surface Ti bonded to 5 O, and to Cl of the species; its sort is unchecked against measurements", "r²SCAN": -0.14, "HSE06": -0.22, "PBEsol": -0.14}, {"member": "hydroxylated monoclinic ZrO₂(-111), with 4.5 bridging OH per nm²", "note": "3d5/2 of surface Zr bonded to 6 O, and to Cl of the species; its sort is unchecked against measurements", "r²SCAN": 0.15, "HSE06": 0.16, "PBEsol": 0.14}, {"member": "hydroxylated monoclinic HfO₂(-111), with 2.3 terminal OH and 2.3 bridging OH per nm²", "note": "4f7/2 of surface Hf bonded to 6 O, and to Cl of the species; its sort is unchecked against measurements", "r²SCAN": 0.01, "HSE06": 0.03, "PBEsol": 0.0}], "agreement": {"margin": 0.1, "all methods": {"on_each_member's_sign": {"agree": 4, "disagree": 0, "too_close_to_tell": 1}, "on_each_pair's_order": {"agree": 10, "disagree": 0}}, "HSE06 against r²SCAN": {"on_each_member's_sign": {"agree": 4, "disagree": 0, "too_close_to_tell": 1}, "on_each_pair's_order": {"agree": 10, "disagree": 0}, "mean_difference": 0.01, "mean_absolute_difference_as_percent_of_the_mean_size": 7.0, "mean_absolute_difference_in_changes_between_members_as_percent_of_their_mean_size": 6.6}, "PBEsol against r²SCAN": {"on_each_member's_sign": {"agree": 4, "disagree": 0, "too_close_to_tell": 1}, "on_each_pair's_order": {"agree": 10, "disagree": 0}, "mean_difference": -0.04, "mean_absolute_difference_as_percent_of_the_mean_size": 6.6, "mean_absolute_difference_in_changes_between_members_as_percent_of_their_mean_size": 6.4}}}]}